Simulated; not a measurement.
{"formula": "MnPt5Cu4", "space_group": "Pmma", "property": "electric field gradients and quadrupole couplings", "method": {"name": "r²SCAN", "program": "dft", "known_error": "These runs use the DFT code's usual PAW data, as the ground state did."}, "notes": ["The gradients are for atoms at rest. Vzz is the tensor's principal value of largest size. A coupling is the size of eQVzz/h, for the isotope's tabulated quadrupole moment Q (Stone, IAEA, INDC(NDS)-0833, 2021). A site's number counts its element's sites in the structure's order.", "Spin–orbit coupling is left out, which can move the gradients at and beside Pt. In our tests it moved some heavy elements' by next to nothing, and Bi's in Bi₂Se₃ by over half.", "The gradients are those of the magnetic state, whose order, uneven filling of the orbitals or slight distortion can give a site a gradient or an asymmetry that the structure's symmetry forbids. Where it makes a site's atoms differ, the largest is given. An NQR line leaves out the hyperfine field of that order, which would split it.", "The remaining notes are on the crystal's structure and ground state.", "r²SCAN can give a metal moments that are too large, or that the real one lacks, and can choose the wrong order."], "caution": "Some of these results are doubtful; see the notes after them.", "structure": {"cell": {"a": 4.36, "b": 14.232, "c": 4.414}, "sites": [["Mn", "2e", 0.25, 0, 0.2169], ["Pt", "2f", 0.25, 0.5, 0.709], ["Pt", "4k", 0.25, 0.1047, 0.7148], ["Pt", "4k", 0.25, 0.3027, 0.7089], ["Cu", "4k", 0.25, 0.2057, 0.2056], ["Cu", "4k", 0.25, 0.4015, 0.2046]], "relaxed_in": "r²SCAN", "starting_structure": "a calculated one from the Alexandria database"}, "values": {"sites": {"Mn": {"Vzz_1e21_V_per_m2": -0.07, "asymmetry": 0.06, "isotope": "55Mn", "quadrupole_coupling_size_MHz": 0.594, "highest_NQR_line_MHz": 0.178}, "Pt1": {"Vzz_1e21_V_per_m2": -2.07, "asymmetry": 0.14, "Vzz_axis": "along b (towards a neighbouring Pt)"}, "Pt2": {"Vzz_1e21_V_per_m2": -4.45, "asymmetry": 0.27, "Vzz_axis": "towards a neighbouring Pt"}, "Pt3": {"Vzz_1e21_V_per_m2": -1.37, "asymmetry": 0.31, "Vzz_axis": "towards a neighbouring Pt"}, "Cu1": {"Vzz_1e21_V_per_m2": 0.19, "asymmetry": 0.23, "isotope": "63Cu", "quadrupole_coupling_size_MHz": 1.04, "highest_NQR_line_MHz": 0.523}, "Cu2": {"Vzz_1e21_V_per_m2": null}}}, "ground_state": {"method": "r²SCAN", "program": "dft", "energy_above_hull_meV_per_atom": 51, "magnetic_order": "antiferromagnetic"}, "notes_on_the_results": {"notes": ["In 10²¹ V/m², Vzz comes out as −0.14 (asymmetry 0.38) at Cu2. That isn't given as a value, since it changes much with the k-points.", "At Pt1, a coarser mesh of k-points changes the gradient by 12%.", "At Pt2, a coarser mesh of k-points changes the gradient by 9%.", "At Pt3, a coarser mesh of k-points changes the gradient by 22%.", "By Löwdin's projections in the DFT code, Pt1's d orbitals hold 9.19 electrons, and dxy + dx²−y² − (dxz + dyz)/2 − dz² is +0.09, with z along the axis of Vzz; Pt2's d orbitals hold 9.18 electrons, and dxy + dx²−y² − (dxz + dyz)/2 − dz² is +0.05, with z along the axis of Vzz; Pt3's d orbitals hold 9.20 electrons, and dxy + dx²−y² − (dxz + dyz)/2 − dz² is +0.08, with z along the axis of Vzz. These counts move charge from anions to cations, so they compare only between sites with like neighbours, and to about 0.03 electron. A positive imbalance makes Vzz more positive, but uneven p orbitals, which aren't counted, often outweigh it.", "The gradient at Pt1, Pt2 and Pt3 is what is left of large parts that cancel.", "At Mn and Cu1, a coarser mesh of k-points may change the gradient by up to a quarter, or by 0.04 × 10²¹ V/m² where it is small.", "We haven't compared a gradient at Pt1, Pt2 and Pt3 with measurement, so the known error doesn't cover it.", "The remaining notes are on the crystal's structure and ground state.", "The crystal's relaxation began in space group P4/mmm with 10 atoms in the primitive cell, and didn't keep that symmetry.", "Against the structure on which the magnetic orders were first compared, the lowest one's relaxation strains the crystal by up to 2.1% and shifts atoms by up to 0.20 Å."]}, "run_times": {"this_property": ["r²SCAN single point with electric field gradients (40 atoms, 180 k-points, spin-polarised): 4.5 min on 16 vCPUs (Intel Xeon).", "r²SCAN single point with electric field gradients on a coarser k-mesh as a check (40 atoms, 120 k-points, spin-polarised): 12 min on 16 vCPUs (Intel Xeon).", "r²SCAN single point (40 atoms, 200 k-points, spin-polarised): 4.1 min on 16 vCPUs (AMD EPYC).", "Together these used 5.4 vCPU-hours."]}}